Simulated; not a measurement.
{"formula": "Sr4NiAu", "space_group": "C2/c", "property": "orbital make-up of the electronic states", "method": {"name": "r²SCAN, with Löwdin's projections of the states", "program": "our DFT code", "known_error": "In our tests on 61 crystals, our DFT code and VASP agreed within 0.05 eV on a centre and 1 point on a share nine times in ten, but another choice of orbitals often changes a share by 10 to 60% of itself, and typically moves a centre by 0.1 eV, or by 0.3 for an early metal's d and 0.7 for a metal's p."}, "notes": ["Our DFT code projects the states on free atoms' orbitals, made orthogonal by Löwdin's method, and our own script averages over energy, so counts and shares are approximate.", "A shell's centre is the mean energy of the middle 80% of its filled states, over all its element's atoms, and its marks are the means around their 10% and 90% points. Its count includes its share of the bonds, so a formally empty shell has one too.", "Energies are from the Fermi level, and states are counted down to −12 eV. A shell may have gaps between its marks, so its centre is a mean and needn't be a level. Weight in a distant band can pull a mark far out, and the centre too.", "Densities of states are of both spins, and are converged to about 5%, except beside narrow peaks and in dips. Those at the Fermi level are averaged over about 0.1 eV, so beside a steep edge they take in its tail.", "The rest of the states lies in shells that aren't named, such as most elements' outer s, or in no orbital, as between the atoms. Most metals' empty p shells aren't projected on, so their neighbours' counts and shares take in part of that weight.", "The empty d shell of Sr is projected on for the shares, and not for the counts.", "The d shell of Sr is wide enough to take in part of the neighbours' states, so its weight at the Fermi level can be too high.", "These states are calculated without spin–orbit coupling, which would split Au 5d."], "values": {"filled_shells": {"Ni 3d": {"electrons_per_atom": 9.2, "centre_eV": -1.19, "lower_mark_eV": -1.4, "upper_mark_eV": -1.0}, "Au 5d": {"electrons_per_atom": 9.9, "centre_eV": -4.84, "lower_mark_eV": -5.0, "upper_mark_eV": -4.6}}, "states_at_the_fermi_level_per_eV_per_atom": 0.62, "mean_states_per_eV_per_atom_in_ranges_from_the_fermi_level": {"−1.5 to 0 eV": 1.51, "−0.3 to 0 eV": 0.54, "0 to 0.3 eV": 0.78, "0 to 1.5 eV": 1.08}, "shares_at_the_fermi_level_percent": {"Sr 4d": 60, "Ni 3d": 8, "Au 5d": 1, "the rest": 32}, "states_at_the_fermi_level_per_eV_per_atom_of_its_element": {"Sr 4d": 0.55, "Ni 3d": 0.29, "Au 5d": 0.03}}, "structure": {"cell": {"a": 10.049, "b": 14.624, "c": 7.267, "beta": 127.62}, "sites": [["Sr", "8f", 0.1428, 0.1784, 0.1078], ["Sr", "8f", 0.1891, 0.438, 0.2397], ["Ni", "4e", 0, 0.6316, 0.25], ["Au", "4e", 0, 0.0045, 0.25]], "relaxed_in": "r²SCAN", "starting_structure": "a calculated one from the Alexandria database"}, "ground_state": {"method": "r²SCAN", "program": "our DFT code", "energy_above_hull_meV_per_atom": 113, "magnetic_order": "none"}, "notes_on_the_results": {"notes": ["Within 1.5 eV of the Fermi level the density of states, per eV and atom and averaged over about 0.1 eV, is highest (5.18) at −1.20 eV. It stays above half of that from −1.38 to −1.02 eV. Within 1.5 eV of the Fermi level it is lowest (0.37) at −0.35 eV."]}, "run_times": {"this_property": ["Our DFT code, r²SCAN single point with density of states, 2 runs (12 atoms, 6×6×6 k-mesh, 10×10×10 k-mesh for the density of states): 2.5 to 2.9 min each on 16 vCPUs (Intel Xeon).", "Of these, the runs added for the analysis of the shells (methods run: r²SCAN) used 39 vCPU-minutes.", "Of these, the runs added for the analysis of the Fermi level (methods run: r²SCAN) used 46 vCPU-minutes.", "A calculation may also rest on runs that weren't added for it."]}}